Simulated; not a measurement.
{"formula": "Ti4Ni2O", "space_group": "Fd-3m", "property": "relaxed structure and ground state", "method": {"name": "vdW-DF3-opt2", "program": "VASP 6.6.1", "in_general": "The crystal is relaxed with density functional theory in VASP, a plane-wave PAW code, using vdW-DF3-opt2, a nonlocal van der Waals functional, with spin. DFT starts from a learned potential's guess (PET-MAD or PET-OMat) where that lies near the starting structure, and from the starting structure too where the guess goes far. A few collinear magnetic orders are tried wherever a moment survives, and the relaxation keeps the starting symmetry unless such an order lowers it. All this is at 0 K, for perfectly ordered crystals, without zero-point energy, spin–orbit coupling or a Hubbard U. VASP gives the energies, forces and stresses, and our own optimiser moves the atoms and the cell, with the stress corrected for the finite cutoff."}, "structure": {"origin_choice": 2, "cell": {"a": 11.236}, "sites": [["Ti", "16c", 0, 0, 0], ["Ti", "48f", 0.4424, 0.125, 0.125], ["Ni", "32e", 0.212, 0.212, 0.212], ["O", "16d", 0.5, 0.5, 0.5]], "relaxed_in": "vdW-DF3-opt2", "starting_structure": "a measured one from the Crystallography Open Database", "before_relaxation": {"space_group": "Fd-3m", "origin_choice": 2, "cell": {"a": 11.328}, "sites": [["Ti", "16c", 0, 0, 0], ["Ti", "48f", 0.437, 0.125, 0.125], ["Ni", "32e", 0.209, 0.209, 0.209], ["O", "16d", 0.5, 0.5, 0.5]]}}, "values": {"volume_Å3_per_atom": 12.67, "density_g_per_cm3": 6.08, "formation_energy_eV_per_atom": -1.15, "band_gap_eV": 0.0, "magnetic_order": "ferromagnetic", "net_spin_moment_μB_per_formula_unit": 0.36, "largest_atomic_spin_moment_μB": 0.05}, "measured": ["Measured at an unlisted temperature: a = 11.328 Å (Transactions of the Metallurgical Society of AIME 227, 674, 1963; COD 1527849). The relaxed volume is 2.4% smaller. In the measured cell, the relaxed fractional coordinates put every atom within 0.07 Å of its measured place."], "notes_on_the_results": {"notes": ["Relaxed Ti₄Ni₂O: space group Fd-3m, 28 atoms in the primitive cell, 12.67 Å³ per atom, 6.08 g/cm³", "Neighbours: Ti1 has 6 Ni at 2.46 Å and 6 Ti at 2.94 Å [icosahedron]. Ti2 has 2 O at 2.09 Å (144° apart), 4 Ni (2 at 2.60 and 2 at 2.94 Å) and 10 Ti (4 at 2.90, 2 at 2.94 and 4 at 3.01 Å). Ni has 9 Ti (3 at 2.46, 3 at 2.60 and 3 at 2.94 Å) and 3 Ni at 2.77 Å. O has 6 Ti at 2.09 Å [OTi₆ octahedron].", "Formation energy: −1.150 eV per atom, from ω-Ti (space group P6/mmm; vdW-DF3-opt2 puts this form 12 meV per atom lower than hcp Ti), ferromagnetic fcc Ni (space group Fm-3m) and O₂ molecules.", "Magnetism: undecided, since the lowest states are too close to rank with confidence. One has no moments, and the results here are for another, which is ferromagnetic, with a net moment of 0.36 μB per formula unit (μ₀M = 0.047 T). The pairs that O bridges at over 140° are Ti–O–Ti at 4.18 Å (180°). The moments within atomic spheres, whose radii are about 0.4 of each atom's shortest bond and so grow with it, are Ti2 0.05, Ni 0.04 μB. DFT often gives a metal weak moments that the real one lacks, so these may not be real.", "This is the lowest state found from eight collinear starts. On the structure relaxed from parallel spins, rougher runs with fewer k-points give the states these energies in meV per magnetic atom: parallel, 0; no moments, +0.1. With the full k-points, and relaxed only where that promised a gain, the best other state lies within 0.1 meV per magnetic atom of it. The atoms that count as magnetic here are 3/4 of the Ti and all of the Ni.", "Band gap (vdW-DF3-opt2): none, so it is a metal. The density of states at the Fermi level, averaged over about 0.1 eV, is 1.30 per eV per atom. Its spin polarisation is 18%, in favour of the majority spin."]}, "run_times": {"this_calculation": ["VASP, vdW-DF3-opt2 single point, 11 runs: from 86 s (28 atoms, 16 k-points, spin-polarised, light settings) to 47 min (56 atoms, 32 k-points, spin-polarised, light settings) on 32 vCPUs, summing to 2.1 h.", "The learned potential PET-OMat, finite-difference Hessian to precondition DFT's relaxation (28 atoms): 10 s on 4 vCPUs (AMD EPYC).", "VASP, vdW-DF3-opt2 relaxation (28 atoms, 4×4×4 k-mesh, spin-polarised, 4 steps): 25 min on 32 vCPUs (Intel Xeon).", "VASP, vdW-DF3-opt2 single point with band energies (28 atoms, 5×5×5 k-mesh, bands at 32 k-points, spin-polarised): 39 min on 32 vCPUs (Intel Xeon).", "Together these used 102 vCPU-hours."]}}